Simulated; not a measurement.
{"formula": "Mg4ZnIn3", "space_group": "P4/mmm", "property": "optical response and colour of a metal", "method": {"name": "r²SCAN", "program": "dft", "known_error": "In our tests on 21 metals, its reflectance near 633 nm missed the measured one by 4 percentage points in the median, but by 19 to 28 in copper, TiN and AuAl₂, and in an earlier test by 38 in VN."}, "notes": ["The spectrum is that of independent particles, without local fields or spin–orbit coupling. The free electrons' damping isn't calculated, but taken as 0.1 eV. The transitions between bands are smeared by 0.1 eV, and their lifetimes, which would smooth peaks and dips, are left out.", "A reflectance is a flat surface's at normal incidence, and the colour is that of its mirror reflection in daylight. They and ε are means over polarisations. The film is free-standing and has that mean ε, and the sunlight is AM1.5G. The sphere is far smaller than the wavelength, and a value for a range is a mean over photon energy.", "The lowest plasmon is taken as the first energy at which ε₁ rises through zero with an ε₂ under 2, or under 5 if that zero is sharp. The strongest peak of energy loss can lie far higher. Over 8 eV ε₁ often grazes zero, so the plasmon can be many eV wide, and another zero could have counted. Its energy hasn't been tested against measurement."], "values": {"unscreened_plasma_energy_of_free_electrons_eV": 9.04, "least_unscreened_plasma_energy_over_polarisations_eV": 8.29, "polarisation_of_plasmon_and_onset": "across c", "lowest_plasmon_eV": 11.58, "interband_onset_eV": null, "reflectance_percent": {"450 nm": 83, "550 nm": 85, "633 nm": 80, "650 nm": 79}, "permittivity_at_633_nm": {"ε1": -30, "ε2": 29}, "interband_ε2": {"0.5 eV": 56, "0.75 eV": 15, "1 eV": 12, "1.25 eV": 40, "1.5 eV": 20, "2 eV": 27, "3 eV": 7.3, "5 eV": 1.2}, "plasmonic_quality_−ε1/ε2_at_633_nm": 1.0, "colour_CIELAB": {"L*": 93, "a*": -3, "b*": 0, "C*": 3}, "sunlight_absorbed_by_an_opaque_piece_percent": 16, "daylight_through_a_10_nm_film_percent": 13, "width_of_hyperbolic_range_eV": 0.0, "absorption_of_a_small_sphere_in_water_um2_per_um3": {"400 to 700 nm": 6.1, "700 to 1350 nm": 2.4}, "mean_interband_ε2_from_800_to_2500_nm": 24}, "structure": {"cell": {"a": 3.174, "c": 17}, "sites": [["Mg", "2g", 0, 0, 0.1036], ["Mg", "2g", 0, 0, 0.3688], ["Zn", "1c", 0.5, 0.5, 0], ["In", "1d", 0.5, 0.5, 0.5], ["In", "2h", 0.5, 0.5, 0.2378]], "relaxed_in": "r²SCAN", "starting_structure": "a calculated one from the Alexandria database"}, "ground_state": {"method": "r²SCAN", "program": "dft", "energy_above_hull_meV_per_atom": 29, "magnetic_order": "none"}, "notes_on_the_results": {"notes": ["The free electrons' plasma energy is 9.04 eV (9.4 across c and 8.3 along c). The plasmon is given for light polarised across c, where the crystal conducts best. With the transitions between bands, the lowest plasmon lies at 11.58 eV, where that polarisation's ε₁ rises through zero and ε₂, with the free electrons' part, is 0.14.", "Up to 8 eV, the mean ε₂ of the transitions between bands has local peaks of 41 at 1.3 eV and 33 at 1.8 eV. For light polarised across c, the ε₂ of the transitions between bands is already over 1 at 0.3 eV, the lowest energy that is looked at, so no onset is given. A clear window, in which it stays under 1 just above the plasmon, is looked for only where the plasmon lies under 5 eV.", "At 633 nm, depending on the polarisation, it reflects 83% across c and 73% along c, a contrast of 10 points.", "Between 0.5 and 5 eV, a small sphere of it in water absorbs with its most prominent peak at 1.55 eV, where its cross-section for each volume is 5.9 μm² per μm³ and ε is −5.2 + 12i for the polarisation that absorbs most. By 5 eV that cross-section has risen further, to 90. The sphere's plasmon needs ε₁ near −3.5 and a small ε₂.", "From 1.59 eV to 1.70 eV, ε₁ is negative for one polarisation and positive for another. But to count as hyperbolic it has to be larger in size than ε₂ in both, and no such range is 0.05 eV wide. Within that stretch it comes nearest at 1.64 eV, where ε is −34 + 25i across c and 4.0 + 26i along c."]}, "run_times": {"this_property": ["r²SCAN single point with independent-particle optics (8 atoms, 392 k-points, 97 bands, k·p interpolation between the k-points): 72 s on 4 vCPUs (AMD EPYC)."]}}